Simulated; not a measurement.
{"formula": "MgNi(TeO3)2", "space_group": "C2/c", "property": "altermagnetism and spin splitting", "method": {"name": "r²SCAN+U (U = 2.4 eV on Ni)", "program": "dft", "known_error": "Its classing of a given order agreed with a second analysis for all 137 antiferromagnets in our tests, so it is as sure as the calculated order and structure."}, "notes": ["These values belong to the calculated collinear order, which may well not be the real one, and another order would have others.", "In the calculated order, spins are opposed in half of the Ni–Ni pairs at 2.98 Å. The real crystal's pattern can be another.", "The values leave out spin–orbit coupling.", "The remaining notes are on the crystal's structure and ground state.", "In our tests on oxides of divalent Mn or Ni, the gap in r²SCAN with a U was mostly too narrow, by up to 1.8 eV.", "r²SCAN+U can choose the wrong magnetic order, or give one to a crystal that really has none."], "values": {"is_altermagnet": false, "largest_spin_moment_within_a_sphere_μB": 1.7}, "structure": {"cell": {"a": 9.406, "b": 10.606, "c": 4.995, "beta": 94.17}, "sites": [["Mg", "4e", 0, 0.2295, 0.25], ["Ni", "4e", 0, 0.9235, 0.25], ["Te", "8f", 0.1908, 0.3763, 0.709], ["O", "8f", 0.1066, 0.3539, 0.0324], ["O", "8f", 0.1208, 0.0817, 0.1152], ["O", "8f", 0.1392, 0.2035, 0.5883]], "relaxed_in": "r²SCAN+U (U = 2.4 eV on Ni)", "starting_structure": "a calculated one from the Alexandria database"}, "ground_state": {"method": "r²SCAN+U", "program": "dft", "energy_above_hull_meV_per_atom": 138, "magnetic_order": "antiferromagnetic"}, "notes_on_the_results": {"notes": ["It isn't an altermagnet, since a translation takes one spin's atoms to the other's, which makes the two spins' bands the same at every k-point. None of the orders that were searched is one."]}}